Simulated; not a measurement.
{"formula": "Rb3AuO", "space_group": "P6_3/mmc", "property": "Bader charges", "method": {"name": "r²SCAN+rVV10, with Bader's analysis of the density", "program": "our DFT code", "known_error": "In our tests on over 100 crystals, our DFT code's and VASP's mean charges of an element differed by 0.01 e in the median, and by about 0.3 e at most, in perchlorates, where our DFT code's match a calculation with all the electrons."}, "notes": ["A Bader charge is not an oxidation state: in a salt it's usually smaller, and in an alloy it also counts how the atoms share the space.", "Our own script averages the atoms' charges, and gives any maximum of the density on a bond between two like atoms of a non-metal or metalloid to those atoms.", "The values leave out spin–orbit coupling.", "The remaining notes are on the crystal's structure and ground state.", "In our tests on compounds of Rh, Ir, Pd, Pt or Au with oxygen or a halogen, the gap in r²SCAN+rVV10 was typically 30 to 50% narrower than HSE06's, which may itself be too wide."], "caution": "The crystal's structure or ground state is in some doubt; see the notes after the results.", "values": {"mean_charges_e": {"Rb": 0.75, "Au": -0.84, "O": -1.42}, "mean_basin_volumes_Å3": {"Rb": 28.9, "Au": 52.5, "O": 18.4}}, "structure": {"cell": {"a": 7.314, "c": 6.806}, "sites": [["Rb", "6h", 0.8399, 0.6798, 0.25], ["Au", "2c", "1/3", "2/3", 0.25], ["O", "2a", 0, 0, 0]], "relaxed_in": "r²SCAN+rVV10", "starting_structure": "a calculated one from the Alexandria database"}, "ground_state": {"method": "r²SCAN+rVV10", "program": "our DFT code", "energy_above_hull_meV_per_atom": 19, "magnetic_order": "none"}, "notes_on_the_results": {"notes": ["The remaining notes are on the crystal's structure and ground state.", "Another structure of this formula, one built by analogy with a form of Rb₃OCl, in space group Pnma, lies 11 meV per atom below the crystal."]}, "run_times": {"this_property": ["Our DFT code, r²SCAN+rVV10 single point with Bader charges (10 atoms, 150 k-points): 22 s on 4 vCPUs (Intel Xeon)."]}}